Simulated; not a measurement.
{"material": "Im-3m Cr(100) on P2₁/m ZrSe₃(001)", "family": "metals on semiconductors and insulators", "design": {"substrate": "ZrSe3", "film": "Cr", "fit": 1}, "method": "One abrupt interface between two stoichiometric slabs in vacuum, at 0 K, with the film strained to the substrate. Indices are on the axes of each space group's standard setting. Each crystal was relaxed beforehand in r²SCAN+rVV10 in VASP. The learned potential PET-MAD ranked its faces and endings, and with D3 chose the arrangement, and but for magnetic metals and some other magnets set the film's thinning and inner displacements and each slab's far face, which DFT holds as they are. r²SCAN+rVV10 in our DFT code (PAW, 480 eV, dipole correction) relaxed up to 6 Å on each side of the interface, and the same atoms of each slab alone, for up to three pairs of endings. The values are those of the pair with the highest work of separation less the cost of its two cuts, which is the potential's less what the bare slabs gain in DFT. Band edges are those of the unstrained bulk crystals in HSE06, plus any spin–orbit shift from r²SCAN in VASP, lined up by the atoms' potentials in each slab's middle, and followed to the interface along any field there.", "check_against_measurements": {"summary": "The barriers were compared with published measurements on 249 pairs, whatever face was measured and with a pair's two barriers related by its measured gap, and were 0.45 eV off for electrons and 0.53 for holes (root mean square), with the largest misses on wide gaps. Their differences between two substrates under one metal beat predicting none, though for electrons only narrowly without the gaps of over 5 eV, but those between two metals on one substrate didn't: they were 0.44 eV off against 0.38, though 70% of those measured at 0.2 eV or more had the right sign. The works were compared with those of 62 pairs, mostly from liquid drops on ceramics or glass and then raised by 28% (the median by which the solid metals' calculated surface energies exceed their liquids' measured surface tensions), and were 0.76 J/m² too high on average, most of all on nitrides, SiC and diamond, and their differences were worse than predicting none (1.04 against 0.54 J/m²). The dipole is unchecked. Where two metals' barriers were calculated to differ by 0.65 eV or more, the measured difference was typically a third of that, so a ranking of metals is the calculation's, and may not hold in real contacts. The 25 electron barriers that were calculated at 0.6 eV or less, with 1.5 eV or more for holes, were 0.5 eV too low on average. About a fifth of the library was added after this comparison: most of its magnets, ordered alloys and semimetals, every crystal of over 24 atoms, and those with Pr, Nd or a noble gas. Eleven electron barriers with those metals, seven of them Cr's, were then 0.77 eV off, or 0.43 without Cr on BN, which was 2.2 eV too low. Three more were stopped unfinished.", "properties": {"electron barrier": {"bar": "missed, with an error in a change of substrate of 0.63 eV, against a bar of 0.40 and 1.31 for predicting no change", "least_change_taken_as_resolved": "0.65 eV"}, "hole barrier": {"bar": "missed, with an error in a change of substrate of 0.80 eV, against a bar of 0.40 and 1.71 for predicting no change", "least_change_taken_as_resolved": "0.8 eV"}}, "failed": {"a barrier's change between two metals on one substrate": "an error of 0.44 eV, against a bar of 0.40 and 0.38 for predicting no change", "work of separation": "an error in a change of 1.04 J/m², against a bar of 0.45 and 0.54 for predicting no change"}}, "known_limit": "Against measurements of liquid metals on crystals with a gap, this method's works of separation did worse than predicting no change. They are those of ideal, clean faces, and can be many times the measured ones, above all on diamond, SiC and nitrides.", "warnings": ["r²SCAN makes chromium's moments several times too large, and its real order is a spin-density wave, so these values needn't be real chromium's.", "Chromium's calculated lattice constant is 2.3% over the measured one, so the strains aren't real chromium's.", "Nothing tests how far the two crystals would react in time, or whether this interface could be grown. Other faces, endings or oxygen contents can give very different values."], "caution": "Some of these results are doubtful; see the notes after them.", "substrate": {"formula": "ZrSe3", "space_group": "P2_1/m", "lattice_lengths_A": [5.418, 3.761, 9.544], "face": "(001)", "cells_in_the_ending": 1, "outer_planes_before_relaxing": "Se₂, Zr at 1.7 Å, Se at 2.6 Å", "on_the_relaxed_bare_face": "each element's outermost atom lies at a depth of 0.0 Å for Se and 1.6 Å for Zr", "hse06_gap_eV": 0.95, "r2scan_rvv10_gap_without_spin_orbit_coupling_eV": 0.56, "spin_orbit_coupling_included": true, "bare_ionisation_energy_eV": 5.68, "bare_electron_affinity_eV": 4.74}, "film": {"formula": "Cr", "space_group": "Im-3m", "lattice_lengths_A": [2.951, 2.951, 2.951], "face": "(100)", "cells_in_the_ending": 1, "outer_planes_before_relaxing": "Cr, Cr at 1.5 Å, Cr at 3.0 Å", "space_group_note": "The group is that without the spins. The cell was relaxed in a magnetic order of lower symmetry.", "note": "The lattice lengths are the unstrained crystal's, and the bare levels the strained film's.", "bare_work_function_eV": 3.74}, "fit": "9 cells of Cr(100) on 4 of ZrSe₃(001), with [013] along [1-20], in 81.5 Å² and 168 atoms; the film is strained by +4.9% and −0.8% in the plane and −2.2% along its normal", "values": {"electron_barrier_eV": 0.15, "hole_barrier_eV": 0.8, "work_of_separation_J_per_m2": 1.89, "shortest_distance_across_A": 2.4, "interface_dipole_eV": -1.14}, "standard_errors": {"electron_barrier_eV": 0.2, "hole_barrier_eV": 0.2, "interface_dipole_eV": 0.2}, "definitions": {"electron_barrier_eV": "The substrate's conduction edge less the Fermi level.", "hole_barrier_eV": "The Fermi level less the substrate's valence edge.", "work_of_separation_J_per_m2": "The energy to part the interface into two relaxed slabs, with the film still strained.", "shortest_distance_across_A": "The shortest distance between an atom of the substrate and one of the film.", "interface_dipole_eV": "How far joining raises the film's levels against the substrate's, from where a common vacuum level puts them.", "standard_errors": "Rough allowances for tied endings, a field in a slab, charge in r²SCAN's bands or a semimetal's gap on the k-mesh. They aren't statistical, and leave out the method's own error."}, "search": ["the learned potential PET-MAD, with D3's dispersion, relaxed 32 placings, and has a work of separation of 3.63 J/m² for this one", "ZrSe₃ ends, before relaxing and in one cell of its face, in Se₂, Zr at 1.7 Å, Se at 2.6 Å", "Cr ends, before relaxing and in one cell of its face, in Cr, Cr at 1.5 Å, Cr at 3.0 Å", "the potential has no spin, and was given V in place of Cr", "in the search, magnetic Cr kept its bulk's structure throughout"], "other_endings": [], "bonding": "shortest distance across 2.40 Å (Cr–Se, the film's atom first); contacts within 1.17 times their covalent radii and 0.7 Å of both atoms' shortest: Cr–Se 34.4 per nm² at 2.40–3.02 Å", "magnetism": ["bulk Cr is antiferromagnetic, with 2.7 µB on Cr, which came lowest from 3 collinear starts in VASP's r²SCAN before it was relaxed, by 293 meV for each magnetic atom; longer and non-collinear orders weren't tried, and the real crystal's may differ", "in our DFT code's spheres, which differ from VASP's, its magnetic atoms nearest the interface have 2.7 to 3.2 µB on Cr, against 3.3 µB on Cr at the bare face; inside the slab they have 2.6 µB on Cr", "Cr's cells are counted as magnetic ones, and its slab's moments needn't cancel", "with spins started as in the bulk, the joined cell has −2.5 µB, and its parts 0.0"], "moments_of_the_structures_atoms_bohr_magnetons": [-0.0, -0.0, -0.0, 0.0, -0.0, -0.0, -0.0, 0.0, -0.0, -0.0, -0.0, 0.0, -0.0, 0.0, -0.0, -0.0, 0.02, 0.02, 0.01, -0.0, -0.01, 0.11, -0.06, -0.05, -0.0, -0.0, -0.0, 0.0, -0.0, -0.0, -0.0, 0.0, -0.0, 0.0, -0.0, 0.0, -0.0, 0.0, -0.0, -0.0, -0.03, -0.03, 0.01, -0.0, 0.0, 0.25, -0.09, -0.04, -0.0, -0.0, -0.0, 0.0, -0.0, -0.0, -0.0, 0.0, -0.0, 0.0, -0.0, 0.0, -0.0, 0.0, -0.0, -0.0, -0.03, -0.02, 0.01, 0.0, 0.0, 0.09, -0.08, -0.06, -0.0, -0.0, -0.0, 0.0, -0.0, -0.0, -0.0, 0.0, -0.0, -0.0, -0.0, 0.0, -0.0, 0.0, -0.0, -0.0, 0.02, 0.02, 0.01, -0.0, -0.0, 0.06, -0.11, -0.07, -3.35, 2.72, -2.53, 2.65, -2.61, 2.67, -2.66, 2.99, -3.35, 2.72, -2.56, 2.64, -2.68, 2.63, -2.71, 3.15, -3.35, 2.72, -2.54, 2.63, -2.62, 2.63, -2.67, 2.89, -3.35, 2.72, -2.56, 2.63, -2.67, 2.61, -2.55, 3.1, -3.35, 2.72, -2.54, 2.64, -2.62, 2.65, -2.53, 2.89, -3.35, 2.72, -2.57, 2.64, -2.71, 2.64, -2.75, 3.16, -3.35, 2.72, -2.54, 2.64, -2.63, 2.65, -2.74, 2.94, -3.35, 2.72, -2.56, 2.64, -2.67, 2.62, -2.64, 2.72, -3.35, 2.72, -2.55, 2.63, -2.67, 2.57, -2.59, 3.24], "structure": {"cell_A": [[7.522, 5.418, 0.0], [-7.522, 5.418, 0.0], [0.0, 0.0, 50.4]], "symbols": "Se Se Zr Se Se Zr Se Se Se Se Zr Se Se Zr Se Se Se Se Zr Se Se Zr Se Se Se Se Zr Se Se Zr Se Se Se Se Zr Se Se Zr Se Se Se Se Zr Se Se Zr Se Se Se Se Zr Se Se Zr Se Se Se Se Zr Se Se Zr Se Se Se Se Zr Se Se Zr Se Se Se Se Zr Se Se Zr Se Se Se Se Zr Se Se Zr Se Se Se Se Zr Se Se Zr Se Se Cr Cr Cr Cr Cr Cr Cr Cr Cr Cr Cr Cr Cr Cr Cr Cr Cr Cr Cr Cr Cr Cr Cr Cr Cr Cr Cr Cr Cr Cr Cr Cr Cr Cr Cr Cr Cr Cr Cr Cr Cr Cr Cr Cr Cr Cr Cr Cr Cr Cr Cr Cr Cr Cr Cr Cr Cr Cr Cr Cr Cr Cr Cr Cr Cr Cr Cr Cr Cr Cr Cr Cr", "substrate_atoms": 96, "positions_from_the_learned_potential_A": [[4.7, 5.23, 6.72], [-2.83, 7.57, 6.74], [-0.94, 6.4, 8.36], [-0.94, 9.11, 9.35], [-2.82, 6.4, 10.34], [4.7, 3.69, 11.33], [-0.94, 7.91, 12.93], [6.58, 4.84, 12.99], [-2.82, 6.47, 16.17], [4.7, 3.41, 16.23], [-0.94, 7.63, 17.83], [6.58, 4.92, 18.81], [-2.82, 7.63, 19.82], [4.7, 4.92, 20.79], [-0.94, 9.14, 22.4], [-0.94, 6.08, 22.46], [-2.82, 7.71, 25.64], [4.7, 4.64, 25.69], [-0.94, 8.86, 27.3], [-0.93, 6.15, 28.24], [4.72, 3.47, 29.32], [-2.75, 6.02, 30.16], [0.79, 9.31, 32.35], [-1.02, 6.84, 32.21], [0.94, 5.23, 6.72], [0.93, 2.16, 6.74], [-4.7, 6.4, 8.36], [2.82, 3.69, 9.35], [0.94, 0.98, 10.34], [0.94, 3.69, 11.33], [2.82, 2.49, 12.93], [2.82, 4.84, 12.99], [0.94, 1.06, 16.17], [0.94, 3.41, 16.23], [2.82, 2.21, 17.83], [2.82, 4.92, 18.81], [0.94, 2.21, 19.82], [0.94, 4.92, 20.79], [2.82, 3.72, 22.4], [-4.7, 6.08, 22.46], [0.94, 2.29, 25.64], [0.94, 4.64, 25.69], [2.82, 3.45, 27.3], [-4.71, 6.13, 28.31], [0.94, 3.45, 29.32], [-6.53, 6.08, 30.31], [5.62, 5.29, 32.29], [-4.49, 7.18, 31.67], [-6.58, 5.23, 6.72], [0.93, 7.57, 6.74], [2.82, 6.4, 8.36], [-4.7, 3.69, 9.35], [0.94, 6.4, 10.34], [0.94, 9.11, 11.33], [2.82, 7.91, 12.93], [-4.7, 4.84, 12.99], [0.94, 6.47, 16.17], [0.94, 8.83, 16.23], [2.82, 7.63, 17.83], [-4.7, 4.92, 18.81], [0.94, 7.63, 19.82], [-6.58, 4.92, 20.79], [-4.7, 3.72, 22.4], [2.82, 6.08, 22.46], [0.94, 7.71, 25.64], [0.94, 10.06, 25.69], [-4.7, 3.45, 27.3], [2.71, 6.14, 28.24], [0.95, 8.84, 29.31], [0.86, 6.17, 30.21], [-2.7, 4.33, 32.39], [3.15, 7.3, 32.2], [-2.82, 5.23, 6.72], [-2.83, 2.16, 6.74], [-0.94, 0.98, 8.36], [-0.94, 3.69, 9.35], [4.7, 6.4, 10.34], [-2.82, 3.69, 11.33], [-0.94, 2.49, 12.93], [-0.94, 4.84, 12.99], [4.7, 6.47, 16.17], [-2.82, 3.41, 16.23], [-0.94, 2.21, 17.83], [-0.94, 4.92, 18.81], [-2.82, 2.21, 19.82], [-2.82, 4.92, 20.79], [-0.94, 3.72, 22.4], [6.58, 6.08, 22.46], [-2.82, 2.29, 25.64], [-2.82, 4.64, 25.69], [-0.94, 3.45, 27.3], [-0.9, 0.77, 28.36], [-2.81, 3.41, 29.31], [4.57, 6.2, 30.06], [1.61, 4.81, 32.38], [-0.16, 2.37, 32.29], [-2.65, 4.29, 43.68], [-0.56, 4.6, 42.24], [-2.65, 4.29, 40.8], [-0.56, 4.6, 39.36], [-2.65, 4.29, 37.91], [-0.56, 4.6, 36.47], [-2.65, 4.29, 35.03], [-0.56, 4.6, 33.59], [3.2, 7.3, 43.68], [-2.24, 2.19, 42.24], [3.2, 7.3, 40.8], [-2.24, 2.19, 39.36], [3.2, 7.3, 37.91], [-2.24, 2.19, 36.47], [3.2, 7.3, 35.03], [-2.24, 2.19, 33.59], [1.52, 4.9, 43.68], [3.61, 5.2, 42.24], [1.52, 4.9, 40.8], [3.61, 5.2, 39.36], [1.52, 4.9, 37.91], [3.61, 5.2, 36.47], [1.52, 4.9, 35.03], [3.61, 5.2, 33.59], [-5.16, 6.1, 43.68], [-3.07, 6.4, 42.24], [-5.16, 6.1, 40.8], [-3.07, 6.4, 39.36], [-5.16, 6.1, 37.91], [-3.07, 6.4, 36.47], [-5.16, 6.1, 35.03], [-3.07, 6.4, 33.59], [0.69, 9.11, 43.68], [-4.74, 3.99, 42.24], [0.69, 9.11, 40.8], [-4.74, 3.99, 39.36], [0.69, 9.11, 37.91], [-4.74, 3.99, 36.47], [0.69, 9.11, 35.03], [-4.74, 3.99, 33.59], [-0.98, 6.7, 43.68], [1.11, 7.0, 42.24], [-0.98, 6.7, 40.8], [1.11, 7.0, 39.36], [-0.98, 6.7, 37.91], [1.11, 7.0, 36.47], [-0.98, 6.7, 35.03], [1.11, 7.0, 33.59], [-0.15, 2.49, 43.68], [1.94, 2.79, 42.24], [-0.15, 2.49, 40.8], [1.94, 2.79, 39.36], [-0.15, 2.49, 37.91], [1.94, 2.79, 36.47], [-0.15, 2.49, 35.03], [1.94, 2.79, 33.59], [5.7, 5.5, 43.68], [0.27, 0.38, 42.24], [5.7, 5.5, 40.8], [0.27, 0.38, 39.36], [5.7, 5.5, 37.91], [0.27, 0.38, 36.47], [5.7, 5.5, 35.03], [0.27, 0.38, 33.59], [4.03, 3.09, 43.68], [-1.4, 8.81, 42.24], [4.03, 3.09, 40.8], [-1.4, 8.81, 39.36], [4.03, 3.09, 37.91], [-1.4, 8.81, 36.47], [4.03, 3.09, 35.03], [-1.4, 8.81, 33.59]], "relaxed_positions_A": [[4.7, 5.23, 6.72], [-2.83, 7.57, 6.74], [-0.94, 6.4, 8.36], [-0.94, 9.11, 9.35], [-2.82, 6.4, 10.34], [4.7, 3.69, 11.33], [-0.94, 7.91, 12.93], [6.58, 4.84, 12.99], [-2.82, 6.47, 16.17], [4.7, 3.41, 16.23], [-0.94, 7.63, 17.83], [6.58, 4.92, 18.81], [-2.82, 7.63, 19.82], [4.7, 4.92, 20.79], [-0.94, 9.14, 22.4], [-0.94, 6.08, 22.46], [-2.82, 7.71, 25.64], [4.7, 4.64, 25.69], [-0.94, 8.86, 27.3], [-0.95, 6.13, 28.25], [4.7, 3.38, 29.28], [-2.78, 5.91, 30.21], [0.98, 9.5, 32.58], [-0.92, 6.9, 31.88], [0.94, 5.23, 6.72], [0.93, 2.16, 6.74], [-4.7, 6.4, 8.36], [2.82, 3.69, 9.35], [0.94, 0.98, 10.34], [0.94, 3.69, 11.33], [2.82, 2.49, 12.93], [2.82, 4.84, 12.99], [0.94, 1.06, 16.17], [0.94, 3.41, 16.23], [2.82, 2.21, 17.83], [2.82, 4.92, 18.81], [0.94, 2.21, 19.82], [0.94, 4.92, 20.79], [2.82, 3.72, 22.4], [-4.7, 6.08, 22.46], [0.94, 2.29, 25.64], [0.94, 4.64, 25.69], [2.82, 3.45, 27.3], [-4.72, 6.11, 28.37], [0.95, 3.41, 29.4], [-6.52, 5.98, 30.44], [5.29, 5.05, 32.19], [-4.45, 7.1, 31.8], [-6.58, 5.23, 6.72], [0.93, 7.57, 6.74], [2.82, 6.4, 8.36], [-4.7, 3.69, 9.35], [0.94, 6.4, 10.34], [0.94, 9.11, 11.33], [2.82, 7.91, 12.93], [-4.7, 4.84, 12.99], [0.94, 6.47, 16.17], [0.94, 8.83, 16.23], [2.82, 7.63, 17.83], [-4.7, 4.92, 18.81], [0.94, 7.63, 19.82], [-6.58, 4.92, 20.79], [-4.7, 3.72, 22.4], [2.82, 6.08, 22.46], [0.94, 7.71, 25.64], [0.94, 10.06, 25.69], [-4.7, 3.45, 27.3], [2.7, 6.12, 28.13], [0.91, 8.82, 29.3], [0.97, 6.04, 30.19], [-2.7, 4.17, 32.76], [2.84, 7.28, 31.48], [-2.82, 5.23, 6.72], [-2.83, 2.16, 6.74], [-0.94, 0.98, 8.36], [-0.94, 3.69, 9.35], [4.7, 6.4, 10.34], [-2.82, 3.69, 11.33], [-0.94, 2.49, 12.93], [-0.94, 4.84, 12.99], [4.7, 6.47, 16.17], [-2.82, 3.41, 16.23], [-0.94, 2.21, 17.83], [-0.94, 4.92, 18.81], [-2.82, 2.21, 19.82], [-2.82, 4.92, 20.79], [-0.94, 3.72, 22.4], [6.58, 6.08, 22.46], [-2.82, 2.29, 25.64], [-2.82, 4.64, 25.69], [-0.94, 3.45, 27.3], [-0.79, 0.75, 28.35], [-2.77, 3.36, 29.33], [4.61, 6.02, 29.93], [1.72, 4.75, 32.82], [-0.01, 2.16, 32.56], [-2.52, 4.27, 44.26], [-0.43, 4.57, 42.82], [-2.52, 4.27, 41.38], [-0.43, 4.57, 39.93], [-2.51, 4.27, 38.43], [-0.43, 4.58, 36.91], [-2.5, 4.27, 35.44], [-0.58, 5.1, 33.68], [3.33, 7.28, 44.26], [-2.1, 2.16, 42.82], [3.33, 7.28, 41.38], [-2.1, 2.16, 39.93], [3.34, 7.28, 38.46], [-2.1, 2.17, 36.94], [3.35, 7.26, 35.51], [-2.13, 1.88, 33.85], [1.66, 4.87, 44.26], [3.75, 5.17, 42.82], [1.66, 4.87, 41.38], [3.75, 5.17, 39.93], [1.65, 4.87, 38.43], [3.74, 5.17, 37.0], [1.64, 4.86, 35.46], [3.83, 5.03, 34.15], [-5.03, 6.08, 44.26], [-2.94, 6.38, 42.82], [-5.03, 6.08, 41.38], [-2.94, 6.38, 39.93], [-5.02, 6.08, 38.47], [-2.92, 6.37, 36.97], [-5.04, 6.08, 35.58], [-3.06, 6.45, 33.97], [0.82, 9.09, 44.26], [-4.61, 3.97, 42.82], [0.82, 9.09, 41.38], [-4.61, 3.97, 39.93], [0.83, 9.08, 38.45], [-4.6, 3.96, 37.0], [0.8, 9.07, 35.53], [-4.69, 4.08, 34.18], [-0.85, 6.68, 44.26], [1.24, 6.98, 42.82], [-0.85, 6.68, 41.38], [1.24, 6.98, 39.93], [-0.84, 6.68, 38.45], [1.25, 6.97, 36.94], [-0.85, 6.71, 35.48], [1.55, 7.06, 33.81], [-0.01, 2.46, 44.26], [2.08, 2.76, 42.82], [-0.01, 2.46, 41.38], [2.08, 2.76, 39.93], [-0.02, 2.47, 38.43], [2.06, 2.78, 36.96], [-0.03, 2.5, 35.44], [2.19, 2.63, 33.98], [5.84, 5.47, 44.26], [0.41, 0.36, 42.82], [5.84, 5.47, 41.38], [0.41, 0.36, 39.93], [5.84, 5.47, 38.47], [0.4, 0.37, 37.02], [5.86, 5.44, 35.58], [0.39, 0.35, 34.19], [4.17, 3.07, 44.26], [-1.26, 8.78, 42.82], [4.17, 3.07, 41.38], [-1.26, 8.78, 39.93], [4.17, 3.06, 38.46], [-1.26, 8.77, 36.98], [4.18, 3.05, 35.54], [-1.27, 8.78, 33.91]], "largest_force_eV_per_A": 0.038}, "notes_on_the_results": {"warnings": ["The Fermi level has reached r²SCAN's own conduction band, whose carriers hold it back, so the barriers are less sure. The edges are read just behind the relaxed atoms.", "The joined cell has rearranged, moving an atom of Se in ZrSe₃ by 2.8 Å, and another search could end elsewhere.", "The crystals have begun to react or mix, and the values include that. These atoms have lost at least half of their shortest bonds to their own crystal, and are bonded to the other: 8 Se of ZrSe₃ (from Se to Cr)."]}, "run_times": ["structure search with the learned potential PET-MAD and D3 (168 atoms): 425 s on 16 vCPUs (AMD EPYC).", "r²SCAN+rVV10 potentials and edges of a bulk crystal in our DFT code (8 atoms): 10 s on 16 vCPUs (AMD EPYC).", "HSE06 band edges of a bulk crystal in our DFT code (8 atoms): 9 s on 16 vCPUs (AMD EPYC).", "r²SCAN+rVV10 relaxation of a slab in our DFT code, 4 runs (72 to 168 atoms): 79 to 3,801 s each on 16 vCPUs (AMD EPYC).", "r²SCAN+rVV10 single point of a slab in our DFT code (168 atoms): 9,535 s on 16 vCPUs (Intel Xeon).", "r²SCAN+rVV10 single point of a slab in our DFT code, 2 runs (72 to 96 atoms): 51 to 82 s each on 16 vCPUs (AMD EPYC, Intel Xeon)."]}